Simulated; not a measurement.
{"formula": "C18H15Cl3PSb", "space_group": "P-1", "property": "electric field gradients and quadrupole couplings", "method": {"name": "r²SCAN+rVV10", "program": "dft", "known_error": "In our tests on 74 crystals, 83 quadrupole couplings of various elements lay typically 10% from the measured ones, and within 25% four times in five, though small ones can be far off."}, "notes": ["The gradients are for atoms at rest. Vzz is the tensor's principal value of largest size. A coupling is the size of eQVzz/h, for the isotope's tabulated quadrupole moment Q (Stone, IAEA, INDC(NDS)-0833, 2021). A site's number counts its element's sites in the structure's order.", "Spin–orbit coupling is left out, which can move the gradients at and beside Sb. In our tests it moved some heavy elements' by next to nothing, and Bi's in Bi₂Se₃ by over half.", "Our tests had no ²H. Where water or a CH₃, NH₃ or NH₄ group turns, a measured coupling is an average, and can be far smaller.", "The remaining notes are on the crystal's structure and ground state.", "In a crystal of molecules, the gap in r²SCAN+rVV10 was typically 35 to 45% narrower than by G₀W₀ in our tests."], "caution": "Some of these results are doubtful; see the notes after them.", "structure": {"cell": {"a": 10.47, "b": 10.482, "c": 10.518, "alpha": 92.91, "beta": 115.64, "gamma": 114.56}, "sites": [["C", "2i", 0.0449, 0.1544, 0.1134], ["C", "2i", 0.0949, 0.2076, 0.6358], ["C", "2i", 0.1112, 0.2084, 0.0255], ["C", "2i", 0.146, 0.1684, 0.2591], ["C", "2i", 0.1616, 0.3565, 0.6497], ["C", "2i", 0.1696, 0.5526, 0.2607], ["C", "2i", 0.1897, 0.1398, 0.6597], ["C", "2i", 0.196, 0.6904, 0.2441], ["C", "2i", 0.2282, 0.5329, 0.4], ["C", "2i", 0.2776, 0.2757, 0.0828], ["C", "2i", 0.2795, 0.809, 0.3671], ["C", "2i", 0.3129, 0.2355, 0.3175], ["C", "2i", 0.314, 0.6521, 0.5238], ["C", "2i", 0.3244, 0.4382, 0.6871], ["C", "2i", 0.3381, 0.7905, 0.5071], ["C", "2i", 0.3511, 0.2205, 0.6961], ["C", "2i", 0.3794, 0.2898, 0.2294], ["C", "2i", 0.4189, 0.3699, 0.7101], ["Sb", "2i", 0.4093, 0.7818, 0.9279], ["P", "2i", 0.4068, 0.6316, 0.7052], ["H", "2i", 0.0311, 0.8549, 0.3934], ["H", "2i", 0.0333, 0.1978, 0.9118], ["H", "2i", 0.0852, 0.8983, 0.9321], ["H", "2i", 0.0952, 0.128, 0.3286], ["H", "2i", 0.0873, 0.4088, 0.6318], ["H", "2i", 0.1036, 0.4599, 0.1651], ["H", "2i", 0.1385, 0.0238, 0.6504], ["H", "2i", 0.1528, 0.7056, 0.1352], ["H", "2i", 0.2079, 0.4253, 0.4119], ["H", "2i", 0.3003, 0.9166, 0.3536], ["H", "2i", 0.3276, 0.3191, 0.0134], ["H", "2i", 0.3909, 0.2459, 0.4311], ["H", "2i", 0.4039, 0.883, 0.603], ["H", "2i", 0.4246, 0.1676, 0.7135], ["H", "2i", 0.4552, 0.5678, 0.2608], ["Cl", "2i", 0.1829, 0.7915, 0.7407], ["Cl", "2i", 0.2323, 0.5548, 0.9523], ["Cl", "2i", 0.3953, 0.9666, 0.1217]], "relaxed_in": "r²SCAN+rVV10", "starting_structure": "a measured one from the Crystallography Open Database"}, "values": {"sites": {"C1": {"Vzz_1e21_V_per_m2": 3.59, "asymmetry": 0.07}, "C2": {"Vzz_1e21_V_per_m2": 2.97, "asymmetry": 0.1}, "C3": {"Vzz_1e21_V_per_m2": 3.06, "asymmetry": 0.11}, "C4": {"Vzz_1e21_V_per_m2": 2.95, "asymmetry": 0.17}, "C5": {"Vzz_1e21_V_per_m2": 3.17, "asymmetry": 0.15}, "C6": {"Vzz_1e21_V_per_m2": 3.2, "asymmetry": 0.05}, "C7": {"Vzz_1e21_V_per_m2": 3.4, "asymmetry": 0.06}, "C8": {"Vzz_1e21_V_per_m2": 3.55, "asymmetry": 0.04}, "C9": {"Vzz_1e21_V_per_m2": 3.19, "asymmetry": 0.2}, "C10": {"Vzz_1e21_V_per_m2": 2.87, "asymmetry": 0.18}, "C11": {"Vzz_1e21_V_per_m2": 3.0, "asymmetry": 0.12}, "C12": {"Vzz_1e21_V_per_m2": 3.06, "asymmetry": 0.17}, "C13": {"Vzz_1e21_V_per_m2": -1.91, "asymmetry": 0.64}, "C14": {"Vzz_1e21_V_per_m2": -1.86, "asymmetry": 0.89}, "C15": {"Vzz_1e21_V_per_m2": 3.12, "asymmetry": 0.2}, "C16": {"Vzz_1e21_V_per_m2": 3.08, "asymmetry": 0.06}, "C17": {"Vzz_1e21_V_per_m2": -1.8, "asymmetry": 0.96}, "C18": {"Vzz_1e21_V_per_m2": 3.28, "asymmetry": 0.18}, "Sb": {"Vzz_1e21_V_per_m2": -16.4, "asymmetry": 0.52, "isotope": "121Sb", "quadrupole_coupling_size_MHz": 216, "highest_NQR_line_MHz": 61.8}, "P": {"Vzz_1e21_V_per_m2": -5.26, "asymmetry": 0.07}, "H1": {"Vzz_1e21_V_per_m2": 2.87, "asymmetry": 0.06, "isotope": "2H", "quadrupole_coupling_size_MHz": 0.198, "highest_NQR_line_MHz": 0.152}, "H2": {"Vzz_1e21_V_per_m2": 2.88, "asymmetry": 0.06, "isotope": "2H", "quadrupole_coupling_size_MHz": 0.199, "highest_NQR_line_MHz": 0.152}, "H3": {"Vzz_1e21_V_per_m2": 2.79, "asymmetry": 0.05, "isotope": "2H", "quadrupole_coupling_size_MHz": 0.193, "highest_NQR_line_MHz": 0.147}, "H4": {"Vzz_1e21_V_per_m2": 2.88, "asymmetry": 0.06, "isotope": "2H", "quadrupole_coupling_size_MHz": 0.199, "highest_NQR_line_MHz": 0.152}, "H5": {"Vzz_1e21_V_per_m2": 2.82, "asymmetry": 0.08, "isotope": "2H", "quadrupole_coupling_size_MHz": 0.195, "highest_NQR_line_MHz": 0.15}, "H6": {"Vzz_1e21_V_per_m2": 2.88, "asymmetry": 0.06, "isotope": "2H", "quadrupole_coupling_size_MHz": 0.199, "highest_NQR_line_MHz": 0.152}, "H7": {"Vzz_1e21_V_per_m2": 2.86, "asymmetry": 0.05, "isotope": "2H", "quadrupole_coupling_size_MHz": 0.197, "highest_NQR_line_MHz": 0.151}, "H8": {"Vzz_1e21_V_per_m2": 2.88, "asymmetry": 0.05, "isotope": "2H", "quadrupole_coupling_size_MHz": 0.199, "highest_NQR_line_MHz": 0.151}, "H9": {"Vzz_1e21_V_per_m2": 2.87, "asymmetry": 0.07, "isotope": "2H", "quadrupole_coupling_size_MHz": 0.198, "highest_NQR_line_MHz": 0.152}, "H10": {"Vzz_1e21_V_per_m2": 2.86, "asymmetry": 0.05, "isotope": "2H", "quadrupole_coupling_size_MHz": 0.197, "highest_NQR_line_MHz": 0.151}, "H11": {"Vzz_1e21_V_per_m2": 2.82, "asymmetry": 0.08, "isotope": "2H", "quadrupole_coupling_size_MHz": 0.195, "highest_NQR_line_MHz": 0.15}, "H12": {"Vzz_1e21_V_per_m2": 2.85, "asymmetry": 0.07, "isotope": "2H", "quadrupole_coupling_size_MHz": 0.197, "highest_NQR_line_MHz": 0.151}, "H13": {"Vzz_1e21_V_per_m2": 2.77, "asymmetry": 0.08, "isotope": "2H", "quadrupole_coupling_size_MHz": 0.192, "highest_NQR_line_MHz": 0.147}, "H14": {"Vzz_1e21_V_per_m2": 2.79, "asymmetry": 0.05, "isotope": "2H", "quadrupole_coupling_size_MHz": 0.192, "highest_NQR_line_MHz": 0.147}, "H15": {"Vzz_1e21_V_per_m2": 2.82, "asymmetry": 0.07, "isotope": "2H", "quadrupole_coupling_size_MHz": 0.195, "highest_NQR_line_MHz": 0.15}, "Cl1": {"Vzz_1e21_V_per_m2": 22.5, "asymmetry": 0.04, "Vzz_axis": "towards a neighbouring Sb", "isotope": "35Cl", "quadrupole_coupling_size_MHz": 44.5, "highest_NQR_line_MHz": 22.3}, "Cl2": {"Vzz_1e21_V_per_m2": 16.3, "asymmetry": 0.11, "Vzz_axis": "towards a neighbouring Sb", "isotope": "35Cl", "quadrupole_coupling_size_MHz": 32.1, "highest_NQR_line_MHz": 16.1}, "Cl3": {"Vzz_1e21_V_per_m2": -7.89, "asymmetry": 0.26, "Vzz_axis": "at 44° to the line to its nearest atom, an H", "isotope": "35Cl", "quadrupole_coupling_size_MHz": 15.6, "highest_NQR_line_MHz": 7.88}}}, "ground_state": {"method": "r²SCAN+rVV10", "program": "dft", "energy_above_hull_meV_per_atom": 150, "magnetic_order": "none"}, "notes_on_the_results": {"notes": ["By Löwdin's projections, Cl1's p orbital along the axis of Vzz holds 1.53 electrons, and the two across it 1.94 each on average; Cl2's p orbital along the axis of Vzz holds 1.61 electrons, and the two across it 1.93 each on average; Cl3's p orbital along the axis of Vzz holds 1.94 electrons, and the two across it 1.79 each on average. These counts move charge from anions to cations, so they compare only between sites with like neighbours, and to about 0.03 electron. In our tests such counts followed large changes of a gradient, but not always those of about 10%.", "Where the asymmetry is near 1, Vzz's sign and axis say little."]}, "run_times": {"this_property": ["r²SCAN+rVV10 single point with electric field gradients (76 atoms, 48 k-points): 34 s on 16 vCPUs (AMD EPYC).", "r²SCAN+rVV10 single point (76 atoms, 48 k-points): 84 s on 16 vCPUs (Intel Xeon).", "Together these used 31 vCPU-minutes."]}}